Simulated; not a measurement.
{"formula": "KCaBeCl5", "space_group": "C2/c", "property": "refractive index and optical absorption", "method": {"name": "r²SCAN+rVV10 by independent particles, moved to HSE06's gap, without excitons, local fields, phonons or spin–orbit coupling", "program": "dft", "known_error": "In our tests on 54 crystals with direct gaps over 1.2 eV, it missed the refractive index measured below the gap by 3% on average, while Abbe numbers were about a quarter too high, and absorption near the edge was often only half the measured."}, "notes": ["The onsets rest on HSE06's gap, which is too narrow in such halides, and leave out excitons, which lower a real edge and so take back part of that error. In our tests on five, that gap lay from 1.5 eV under the measured edge of absorption to 0.3 above it.", "The remaining notes are on the crystal's structure and ground state.", "The gap of a halide in r²SCAN+rVV10 is typically 25 to 35% too narrow, by our tests."], "structure": {"cell": {"a": 8.607, "b": 11.45, "c": 9.353, "beta": 114.03}, "sites": [["K", "4e", 0, 0.3559, 0.25], ["Ca", "4a", 0, 0, 0], ["Be", "4e", 0, 0.6871, 0.25], ["Cl", "4e", 0, 0.0977, 0.25], ["Cl", "8f", 0.1189, 0.2132, 0.6446], ["Cl", "8f", 0.1686, 0.4169, 0.9225]], "relaxed_in": "r²SCAN+rVV10", "starting_structure": "a calculated one from the Alexandria database"}, "values": {"refractive_index_at_long_wavelengths": 1.63, "electronic_permittivity": 2.66, "refractive_index_at_589_nm": 1.65, "refractive_index_at_589_nm_by_polarisation": {"nearly perpendicular to the bc plane": 1.64, "at 4° from c": 1.65, "along b": 1.65}, "birefringence_at_long_wavelengths": 0.014, "birefringence_at_589_nm": 0.014, "abbe_number": 50, "onset_of_direct_absorption_at_1_per_μm_eV": 7.25, "onset_above_band_gap_eV": 0.15, "onset_of_direct_absorption_at_10_per_μm_eV": 7.53, "direct_absorption_at_589_nm_per_μm": 0, "efficiency_of_an_ideal_solar_cell_0.5_μm_thick_by_direct_absorption_percent": 0.0}, "ground_state": {"method": "r²SCAN+rVV10", "program": "dft", "energy_above_hull_meV_per_atom": 34, "magnetic_order": "none"}, "notes_on_the_results": {"notes": ["Every transition is moved up by 0.79 eV, which makes the least direct gap 7.11 eV, as in HSE06. That is also its band gap, to within 0.02 eV.", "The transition across r²SCAN+rVV10's least direct gap, at Γ, is allowed: its Kane energy 2|p|²/m is 1.46 eV, as a mean over polarisations. That is summed over the 3 transitions within about 0.03 eV of the lowest.", "Some polarisation reaches 1 per μm at 7.13 eV, and at 7.33 eV all of them do, a spread of 0.20 eV. The first polarisation lies nearly perpendicular to the bc plane and the last along b, 90° apart.", "Up to 14 eV, the mean ε₂, smoothed by 0.1 eV, has peaks of 3.0 at 8.3 eV, 3.8 at 10.1 eV and 3.6 at 11.3 eV."]}, "run_times": {"this_property": ["HSE06 single point with band energies (16 atoms, 18 k-points, bands at 5 k-points): 63 s on 16 vCPUs (Intel Xeon).", "r²SCAN+rVV10 single point with independent-particle optics (16 atoms, 45 k-points, 148 bands, k·p interpolation between the k-points): 2.8 min on 4 vCPUs (Intel Xeon).", "r²SCAN+rVV10 single point with independent-particle optics (16 atoms, 45 k-points, 1 k-point for the optics, 58 empty bands): 55 s on 4 vCPUs (Intel Xeon).", "Together these used 32 vCPU-minutes."]}}